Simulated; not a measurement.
{"formula": "Ag2AuZn6", "space_group": "C2/m", "property": "Bader charges", "method": {"name": "r²SCAN, with Bader's analysis of the density", "program": "our DFT code", "known_error": "In our tests on over 100 crystals, our DFT code's and VASP's mean charges of an element differed by 0.01 e in the median, and by about 0.3 e at most, in perchlorates, where our DFT code's match a calculation with all the electrons."}, "notes": ["A Bader charge is not an oxidation state: in a salt it's usually smaller, and in an alloy it also counts how the atoms share the space.", "Our own script averages the atoms' charges, and gives any maximum of the density on a bond between two like atoms of a non-metal or metalloid to those atoms.", "Electrons between the atoms, as in an electride, count as an atom's unless the density has a maximum there.", "The values leave out spin–orbit coupling.", "The remaining notes are on the crystal's structure and ground state.", "The crystal's structure is within 0.1 Å of space group Immm."], "structure": {"cell": {"a": 13.537, "b": 7.409, "c": 2.994, "beta": 102.39}, "sites": [["Ag", "4i", 0.3347, 0, 0.3355], ["Au", "2a", 0, 0, 0], ["Zn", "4h", 0, 0.3034, 0.5], ["Zn", "8j", 0.1673, 0.193, 0.1665]], "relaxed_in": "r²SCAN", "starting_structure": "a calculated one from the Alexandria database"}, "values": {"mean_charges_e": {"Ag": -0.39, "Au": -0.77, "Zn": 0.26}, "mean_basin_volumes_Å3": {"Ag": 19.1, "Au": 21.5, "Zn": 14.5}}, "ground_state": {"method": "r²SCAN", "program": "our DFT code", "energy_above_hull_meV_per_atom": 84, "magnetic_order": "none"}, "run_times": {"this_property": ["Our DFT code, r²SCAN single point with Bader charges (9 atoms, 640 k-points): 17 s on 16 vCPUs (Intel Xeon)."]}}